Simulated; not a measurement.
{"formula": "Ba8Sb", "space_group": "I4/mmm", "property": "Mössbauer parameters", "of": {"nucleus": "121Sb"}, "method": {"name": "r²SCAN", "program": "dft", "known_error": "In our tests its isomer shifts missed 16 measured ones by 0.5 mm/s on average, and its quadrupole couplings missed 83 measured ones of various elements, three of them Sb's, by 10% in the median."}, "notes": ["The parameters are for atoms at rest. Velocities are for the γ ray of 37.13 keV. The coupling is eQVzz, for the ground level's tabulated quadrupole moment Q of −543 mb (Stone, IAEA, INDC(NDS)-0833, 2021).", "The hyperfine field rests on the calculated magnetic order, leaves out its orbital and dipolar parts, and isn't given as a value. At Sb in Pd₂MnSb it was 15% too large (Phys. Rev. C 13, OSTI 7362589).", "The isomer shift is against InSb, from the density at the nucleus by a straight line that is fitted to the measured shifts of 16 sites. In our tests that line put InSb itself at +0.47 mm/s, and not at zero. How well it ranks similar crystals hasn't been tested.", "Spin–orbit coupling is left out, which can move the gradients at and beside Sb. In our tests it moved some heavy elements' by next to nothing, and Bi's in Bi₂Se₃ by over half.", "The gradients are those of the magnetic state, whose order, uneven filling of the orbitals or slight distortion can give a site a gradient or an asymmetry that the structure's symmetry forbids."], "caution": "The crystal's structure or ground state is in some doubt; see the notes after the results.", "structure": {"cell": {"a": 14.534, "c": 4.861}, "sites": [["Ba", "8h", 0.3609, 0.3609, 0], ["Ba", "8i", 0.3361, 0, 0], ["Sb", "2a", 0, 0, 0]], "relaxed_in": "r²SCAN", "starting_structure": "a calculated one from the Alexandria database"}, "values": {"sites": {"Sb": {"isomer_shift_mm_per_s": 0.59, "quadrupole_coupling_mm_per_s": 6.58, "Vzz_1e21_V_per_m2": -15.0, "asymmetry": 0.07, "Vzz_axis": "along c", "contact_hyperfine_field_T": null}}}, "ground_state": {"method": "r²SCAN", "program": "dft", "energy_above_hull_meV_per_atom": 93, "magnetic_order": "antiferromagnetic"}, "notes_on_the_results": {"notes": ["At Sb the calculation gives a contact hyperfine field of zero.", "The remaining notes are on the crystal's structure and ground state.", "Only some starts reach its moments, and DFT often gives such a metal moments that the real one lacks, so this one's may not be real.", "In its magnetic order, a distortion strains the crystal by up to 0.7% and shifts atoms by up to 0.04 Å, which is averaged out in the structure that is given."]}, "run_times": {"this_property": ["r²SCAN single point with electric field gradients, 2 runs (18 atoms, spin-polarised): 12 min (96 k-points) and 27 min (180 k-points) on 16 vCPUs (Intel Xeon).", "r²SCAN single point (18 atoms, 96 k-points, spin-polarised): 12 min on 16 vCPUs (Intel Xeon).", "Together these used 14 vCPU-hours."]}}